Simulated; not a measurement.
{"formula": "InVO4", "space_group": "Cmcm", "property": "surface energy and band edges", "of": {"face": "(1 1 0)", "termination": "half a plane of In, with O at 1.04 Å beneath it as cut"}, "method": {"name": "r²SCAN on a slab, with HSE06 for the band edges that are marked so", "program": "dft", "known_error": "In our tests on ten faces, ionisation energies were on average 0.4 eV off in HSE06 and 0.8 in r²SCAN, and up to 1.1 and 1.7 too low (MgO), and seven faces' affinities 0.3 and 0.4 eV off on average, and up to 0.9 and 1.2; the surface energy is untested."}, "notes": ["The band edges are the crystal's own, and leave out the face's states in the gap.", "The cut leaves half of one plane on each side, and a face that ends in a whole plane can have very different values.", "The cut breaks 17.6 In–O (2.14 to 2.18 Å) bonds per nm², for the two new faces together.", "The slab is bare and stoichiometric. A learned potential (PET-OMat) chose its cut and starting positions, from which r²SCAN relaxed it, with its middle held. A reconstruction may have been missed.", "The remaining notes are on the crystal's structure and ground state.", "In our tests on thirteen oxides of pentavalent V, the gap in r²SCAN was from 13% narrower than the measured one to 30% wider, and more often wider."], "caution": "Some of these results are doubtful; see the notes after them.", "structure": {"cell": {"a": 5.745, "b": 8.523, "c": 6.645}, "sites": [["In", "4a", 0, 0, 0], ["V", "4c", 0, 0.3599, 0.25], ["O", "8f", 0, 0.248, 0.0458], ["O", "8g", 0.2431, 0.9752, 0.25]], "relaxed_in": "r²SCAN", "starting_structure": "a measured one from the Crystallography Open Database", "slab": {"atoms": 60, "thickness_A": 23.8, "surface_cell": {"a": 5.14, "b": 6.64, "gamma": 90.0}}}, "values": {"surface_energy_J_per_m2": 1.31, "ionisation_energy_eV": 7.82, "electron_affinity_eV": 4.22, "ionisation_energy_hse06_eV": 8.54, "electron_affinity_hse06_eV": 3.82, "gap_at_face_eV": 3.18, "filled_surface_states_above_valence_top_eV": 0.41, "tensile_surface_stress_averaged_over_directions_N_per_m": -1.5, "outer_atoms_move_out_from_slab_middle_A": {"In": -1.21}}, "ground_state": {"method": "r²SCAN", "program": "dft", "energy_above_hull_meV_per_atom": 0, "magnetic_order": "none"}, "notes_on_the_results": {"notes": ["Relaxing moves In atoms by up to 1.2 Å, so the values are of a face that has rearranged, and may no longer end as it was cut.", "Another cut of this face gives 1.28 J/m²."]}, "run_times": {"this_property": ["The learned potential PET-OMat, screening and relaxations of candidate slabs, 3 runs (at most 128 atoms): from 2.1 min (1 face) to 8.7 min (13 faces) on 16 vCPUs (AMD EPYC), summing to 14 min.", "r²SCAN relaxation in a fixed cell, 8 runs (cell with vacuum): from 35 s (36 atoms, 12 k-points, 5 steps) to 5.4 min (60 atoms, 9 k-points, 9 steps) on 16 vCPUs, summing to 18 min.", "r²SCAN single point, 8 runs (cell with vacuum): from 16 s (48 atoms, 6 k-points) to 2.4 min (60 atoms, 16 k-points) on 16 vCPUs, summing to 7.9 min.", "r²SCAN single point, 7 runs: from 6 s (12 atoms, 96 k-points) to 57 s (36 atoms, 16 k-points, cell with vacuum) on 4 vCPUs (AMD EPYC), summing to 2.5 min.", "r²SCAN single point with band energies, 4 runs (cell with vacuum): from 64 s to 5.4 min (both of those: 60 atoms, 16 k-points, bands at 22 k-points) on 16 vCPUs, summing to 16 min.", "r²SCAN single point with band energies, 2 runs (12 atoms, bands at 1 k-point): 4 s (45 k-points) and 4 s (48 k-points) on 4 vCPUs (AMD EPYC).", "HSE06 single point with band energies (12 atoms, 45 k-points, bands at 1 k-point): 24 s on 16 vCPUs (Intel Xeon).", "HSE06 single point, 4 runs (6 k-points, cell with vacuum): from 4.8 min (36 atoms) to 18 min (48 atoms) on 16 vCPUs, summing to 38 min.", "Together these used 25 vCPU-hours.", "These runs were for 4 cuts of its faces together."]}}